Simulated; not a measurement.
{"formula": "TlMnPaSe4", "space_group": "P2_1/m", "property": "Bader charges", "method": {"name": "r²SCAN+rVV10, with Bader's analysis of the density", "program": "our DFT code", "known_error": "In our tests on over 100 crystals, our DFT code's and VASP's mean charges of an element differed by 0.01 e in the median, and by about 0.3 e at most, in perchlorates, where our DFT code's match a calculation with all the electrons."}, "notes": ["Sites are numbered by element in the order of the structure's list, and are given only where an element's atoms differ by 0.05 e or more.", "A Bader charge is not an oxidation state: in a salt it's usually smaller, and in an alloy it also counts how the atoms share the space.", "Our own script averages the atoms' charges, and gives any maximum of the density on a bond between two like atoms of a non-metal or metalloid to those atoms.", "The values leave out spin–orbit coupling.", "The remaining notes are on the crystal's structure and ground state.", "Few compounds of Pa have been made, so a missing competing phase is likelier than usual.", "Without a U, the gap in r²SCAN+rVV10 of a compound with moments on an open d shell can be several times too narrow.", "With spin–orbit coupling a gap in r²SCAN+rVV10 is usually too narrow, so it needn't be nearer the real one than the gap without.", "r²SCAN+rVV10 can choose the wrong magnetic order, or give one to a crystal that really has none."], "caution": "The crystal's structure or ground state is in some doubt; see the notes after the results.", "structure": {"cell": {"a": 6.734, "b": 6.675, "c": 8.983, "beta": 110.42}, "sites": [["Tl", "2e", 0.253, 0.25, 0.4461], ["Mn", "2e", 0.7247, 0.25, 0.8167], ["Pa", "2e", 0.2677, 0.25, 0.9431], ["Se", "2e", 0.9404, 0.25, 0.6489], ["Se", "2e", 0.9657, 0.25, 0.0927], ["Se", "4f", 0.4635, 0.5162, 0.7914]], "relaxed_in": "r²SCAN+rVV10", "starting_structure": "a calculated one from the Alexandria database"}, "values": {"mean_charges_e": {"Tl": 0.63, "Mn": 1.04, "Pa": 2.14, "Se": -0.95}, "charges_of_unlike_sites_e": {"Se1": -0.96, "Se2": -0.99, "Se3": -0.93}, "mean_basin_volumes_Å3": {"Tl": 31.1, "Mn": 13.2, "Pa": 20.4, "Se": 31.1}}, "ground_state": {"method": "r²SCAN+rVV10", "program": "our DFT code", "energy_above_hull_meV_per_atom": 60, "magnetic_order": "antiferromagnetic"}, "notes_on_the_results": {"notes": ["The remaining notes are on the crystal's structure and ground state.", "The ground state's band edges weren't searched for again with spin–orbit coupling, so its gap with that may be too wide."]}, "run_times": {"this_property": ["Our DFT code, r²SCAN+rVV10 single point with Bader charges (28 atoms, 60 k-points, spin-polarised): 89 s on 16 vCPUs (Intel Xeon)."]}}